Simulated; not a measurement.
{"formula": "AgPdAsO6", "space_group": "P-31c", "property": "altermagnetism and spin splitting", "method": {"name": "r²SCAN", "program": "dft", "known_error": "Its classing of a given order agreed with a second analysis for all 137 antiferromagnets in our tests, and r²SCAN overstated the largest splitting by 40% in the one metal that we set against photoemission (Yang et al., arXiv:2405.12575)."}, "notes": ["These values belong to the calculated collinear order, which may well not be the real one, and another order would have others.", "In the calculated order, spins are opposed in all of the Ag–Ag pairs at 4.56 Å and in none at 5.00 Å. The real crystal's pattern can be another.", "The remaining notes are on the crystal's structure and ground state.", "r²SCAN can choose the wrong magnetic order, or give one to a crystal that really has none."], "caution": "The crystal's structure or ground state is in some doubt; see the notes after the results.", "structure": {"cell": {"a": 5.002, "c": 9.12}, "sites": [["Ag", "2b", 0, 0, 0], ["Pd", "2c", "1/3", "2/3", 0.25], ["As", "2d", "2/3", "1/3", 0.25], ["O", "12i", 0.0197, 0.3772, 0.6353]], "relaxed_in": "r²SCAN", "starting_structure": "a calculated one from the Alexandria database"}, "values": {"is_altermagnet": true, "largest_spin_moment_within_a_sphere_μB": 0.58, "wave_type": "g", "mean_splitting_in_the_top_1_eV_of_filled_states_eV": 0.019, "mean_splitting_in_the_bottom_1_eV_of_empty_states_eV": 0.01, "largest_splitting_in_those_filled_states_eV": 0.146, "is_clearly_below_other_sorts_of_order": null, "best_other_order_less_best_altermagnet_meV_per_magnetic_atom": 35}, "ground_state": {"method": "r²SCAN", "program": "dft", "energy_above_hull_meV_per_atom": 92, "magnetic_order": "antiferromagnetic", "kind_of_order_is_decided_in_this_method": false}, "notes_on_the_results": {"notes": ["It is an altermagnet, of g-wave type. No translation or inversion takes one spin's atoms to the other's, but a twofold rotation does. So the two spins' bands are split, with a sign that changes across four surfaces through Γ. Of the orders that were searched, the best that isn't an altermagnet lies 35 meV per Ag higher. That compares the best order of each sort on the structure and k-points of the search's rougher runs, and so leaves out what each gains by relaxing. An order that alternates from cell to cell is no altermagnet. For each of the 3 distinct ways to double the cell, the one that is most like this order was also run, with no atom moved from this order's own relaxed structure. The lowest of those, which alternates across the (001) planes, lies 35 meV per Ag higher. The energy that is given for the best other order counts the lowest of the doubled cells too.", "The splittings leave out spin–orbit coupling, and are between each band and the same band of the other spin at its k-point. A mean splitting is over a mesh of 1,009 k-points that is skewed to keep off the planes where symmetry allows no splitting. The largest splitting found in the top 1 eV of the filled states is 0.15 eV, between −0.49 and −0.34 eV from the valence top, at a point near k = (0.32, −0.01, 0.23). Bands are paired in order of energy, which understates a splitting where they cross. Here k is in the reciprocal axes of the conventional cell.", "The remaining notes are on the crystal's structure and ground state.", "The magnetic order is undecided, since the states that were compared may fill their orbitals differently.", "Without a U, the gap in r²SCAN of a compound with moments on an open d shell can be several times too narrow."]}, "run_times": {"this_property": ["r²SCAN single point with band energies (18 atoms, 256 k-points, bands at 504 k-points, spin-polarised): 38 s on 16 vCPUs (AMD EPYC).", "r²SCAN single point, 4 runs (spin-polarised): from 6 s (18 atoms, 144 k-points) to 57 s (36 atoms, 72 k-points) on 16 vCPUs (AMD EPYC), summing to 1.9 min.", "Together these used 40 vCPU-minutes."]}}